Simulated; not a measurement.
{"formula": "Sc2ZrIr9", "space_group": "P4/mmm", "property": "relaxed structure and formation energy", "method": {"name": "r²SCAN", "program": "dft", "known_error": "On alloys and other crystals with few anions or none in our tests, it missed measured formation enthalpies by 0.05 eV per atom and volumes by 1.5% on average. Its competing phases and elements may have used any of our builds. Put on one zero, their energies agreed within 0.13 meV per atom in nine of ten, but about one magnetic run in fifty ended in another state."}, "notes": ["A learned potential took the relaxation's first steps, and DFT finished it. No distortion of lower symmetry was looked for, except any that an order of spins or orbitals brings, so the crystal may be unstable against one.", "The values with spin–orbit coupling rest on a further run, with no atom moved. All the others leave it out.", "The hull is built from a list of measured and predicted phases of these elements, in the same method. Most of those were relaxed by a learned potential and then loosely by DFT, which in a few left the potential's cell as it was.", "In our tests the cohesive energies of 22 transition metals missed by 0.4 eV per atom on average, and a compound carries its elements' errors in proportion.", "The states at the Fermi level are averaged over about 0.1 eV.", "A label such as Ir1 counts that element's sites, in the structure's order.", "The formation energy is relative to hcp Sc (ferromagnetic in r²SCAN, unlike the real metal; the moments lower that metal by about 40 meV per Sc atom), ω-Zr (lower in r²SCAN than its usual form) and fcc Ir.", "Our list of phases has no other structure of this formula, so none was compared."], "structure": {"cell": {"a": 3.935, "c": 11.768}, "sites": [["Sc", "2g", 0, 0, 0.3347], ["Zr", "1a", 0, 0, 0], ["Ir", "1c", 0.5, 0.5, 0], ["Ir", "2e", 0, 0.5, 0.5], ["Ir", "2h", 0.5, 0.5, 0.3338], ["Ir", "4i", 0, 0.5, 0.1682]], "relaxed_in": "r²SCAN", "before_relaxation": {"source": "a guess, made by putting other elements into another crystal's structure, and relaxing or resizing it with learned potentials", "space_group": "P4/mmm", "cell": {"a": 3.94, "c": 11.789}, "sites": [["Sc", "2g", 0, 0, 0.3346], ["Zr", "1a", 0, 0, 0], ["Ir", "1c", 0.5, 0.5, 0], ["Ir", "2e", 0, 0.5, 0.5], ["Ir", "2h", 0.5, 0.5, 0.3338], ["Ir", "4i", 0, 0.5, 0.1679]]}}, "values": {"formation_energy_eV_per_atom": -0.7, "energy_above_hull_meV_per_atom": 10, "cohesive_energy_eV_per_atom": 7.19, "band_gap_eV": 0.0, "states_at_fermi_level_per_eV_per_atom": 1.04, "unenhanced_sommerfeld_coefficient_mJ_per_K2_per_mol_of_atoms": 2.45, "density_g_per_cm3": 17.41, "volume_Å3_per_atom": 15.19, "magnetic_order": "none", "formation_energy_with_spin_orbit_eV_per_atom": -0.694, "band_gap_with_spin_orbit_eV": 0.0, "states_at_fermi_level_with_spin_orbit_per_eV_per_atom": 1.03, "dimensions_of_bonding": 3, "is_polar": false, "nearest_neighbours_Å": {"Ir–Ir": 2.77, "Sc–Ir": 2.77, "Zr–Ir": 2.78}, "neighbours": {"Sc": "12 Ir (4 at 2.77 and 8 at 2.78 Å) [cuboctahedron]", "Zr": "12 Ir (4 at 2.78 and 8 at 2.79 Å) [cuboctahedron]", "Ir1": "4 Zr at 2.78 Å and 8 Ir at 2.79 Å [cuboctahedron]", "Ir2": "4 Sc at 2.77 Å and 8 Ir (4 at 2.77 and 4 at 2.78 Å) [cuboctahedron]", "Ir3": "8 Ir at 2.77 Å and 4 Sc at 2.78 Å [cuboctahedron]", "Ir4": "8 Ir (2 at 2.77, 4 at 2.78 and 2 at 2.79 Å), 2 Sc at 2.78 Å and 2 Zr at 2.79 Å [cuboctahedron]"}, "shortest_distances_of_other_pairs_Å": {"Sc–Sc": 3.89, "Zr–Zr": 3.94, "Sc–Zr": 3.94}, "lowest_mixture_of_other_formulas": [{"formula": "ScIr2", "space_group": "P6_3/mmc", "share_of_atoms": 0.4, "formation_energy_eV_per_atom": -0.848, "structure_is_from": "OQMD"}, {"formula": "ZrIr3", "space_group": "Pm-3m", "share_of_atoms": 0.333, "formation_energy_eV_per_atom": -0.802, "structure_is_from": "the Materials Project"}, {"formula": "ScIr7", "space_group": "Fm-3m", "share_of_atoms": 0.267, "formation_energy_eV_per_atom": -0.389, "structure_is_from": "Alexandria"}], "energy_above_that_mixture_meV_per_atom": 10}, "notes_on_the_results": {"notes": ["The ScIr₂ in the mixture lies 37 meV per atom below a measured form, which is in space group Fd-3m (COD 2310175).", "The relaxed crystal is itself among the listed phases, one built by analogy with a form of Sc₂ZrPt₉.", "No lower state came from starting with parallel or opposed spins."]}, "run_times": {"relaxation_and_ground_state": ["The learned potential PET-MAD, first guess at the structure, which DFT may not use (12 atoms): 13 s on 4 vCPUs (AMD EPYC).", "r²SCAN single point, 20 runs (12 atoms): from 10 s (243 k-points, light settings) to 26 s (243 k-points, spin-polarised, light settings) on 4 vCPUs (AMD EPYC), summing to 6.8 min.", "r²SCAN single point, 3 runs (12 atoms, 243 k-points, spin-polarised, light settings): 12 to 18 s each on 16 vCPUs (AMD EPYC), summing to 48 s.", "r²SCAN relaxation (12 atoms, 196 k-points, 5 steps): 11 s on 16 vCPUs (AMD EPYC).", "r²SCAN single point with band energies (12 atoms, 256 k-points, bands at 126 k-points): 13 s on 16 vCPUs (AMD EPYC).", "r²SCAN single point with density of states (12 atoms, 128 k-points, 1,024-point k-mesh for the density of states): 11 s on 16 vCPUs (AMD EPYC).", "r²SCAN+SOC single point with density of states (12 atoms, 128 k-points, 1,024-point k-mesh for the density of states): 31 s on 16 vCPUs (AMD EPYC).", "Together these used 58 vCPU-minutes."]}}